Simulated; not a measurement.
{"formula": "Sn2AsTe", "space_group": "R-3m", "property": "electric field gradients and quadrupole couplings", "method": {"name": "r²SCAN+rVV10", "program": "dft", "known_error": "In our tests on 74 crystals, 83 quadrupole couplings of various elements lay typically 10% from the measured ones, and within 25% four times in five, though small ones can be far off."}, "notes": ["The gradients are for atoms at rest. Vzz is the tensor's principal value of largest size. A coupling is the size of eQVzz/h, for the isotope's tabulated quadrupole moment Q (Stone, IAEA, INDC(NDS)-0833, 2021).", "Spin–orbit coupling is left out, which can move the gradients at and beside Sn and Te. In our tests it moved some heavy elements' by next to nothing, and Bi's in Bi₂Se₃ by over half."], "caution": "Some of these results are doubtful; see the notes after them.", "structure": {"cell": {"a": 4.208, "c": 21.203}, "sites": [["Sn", "6c", 0, 0, 0.2596], ["As", "3a", 0, 0, 0], ["Te", "3b", 0, 0, 0.5]], "relaxed_in": "r²SCAN+rVV10", "starting_structure": "a calculated one from the Alexandria database"}, "values": {"sites": {"Sn": {"Vzz_1e21_V_per_m2": 1.35, "asymmetry": 0.0}, "As": {"Vzz_1e21_V_per_m2": -0.91, "asymmetry": 0.0, "Vzz_axis": "along c", "isotope": "75As", "quadrupole_coupling_size_MHz": 6.82, "highest_NQR_line_MHz": 3.41}, "Te": {"Vzz_1e21_V_per_m2": 8.82, "asymmetry": 0.0}}}, "ground_state": {"method": "r²SCAN+rVV10", "program": "dft", "energy_above_hull_meV_per_atom": 36, "magnetic_order": "none"}, "notes_on_the_results": {"notes": ["By Löwdin's projections, As's p orbital along the axis of Vzz holds 1.22 electrons, and the two across it 1.20 each on average. These counts move charge from anions to cations, so they compare only between sites with like neighbours, and to about 0.03 electron. In our tests an imbalance of under 0.2 electron followed the gradient poorly.", "At Sn and Te, a coarser mesh of k-points may change the gradient by up to a quarter, or by 0.04 × 10²¹ V/m² where it is small."]}, "run_times": {"this_property": ["r²SCAN+rVV10 single point with electric field gradients, 2 runs (4 atoms): 12 s (4,000 k-points) and 20 s (10,584 k-points) on 16 vCPUs (AMD EPYC).", "r²SCAN+rVV10 single point (4 atoms, 2,048 k-points): 24 s on 4 vCPUs (AMD EPYC).", "Together these used 10 vCPU-minutes."]}}